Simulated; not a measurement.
{"series": "Responses to fields and strains: Fluorite oxides with 2 Er on cation sites and 1 anion vacancy, in a cell of 32 formula units, as a (111) film at 0% strain", "what_changes": "the host", "about": "These values are gathered from the members' own records, and the series may have further members that aren't given here. A pair of members is compared in the methods that have both. The methods disagree on it if two put it in opposite orders, each by more than any stated margin, and it's otherwise too close to tell if one is within that margin. Signs are counted likewise. A percentage is null where the mean size is within the margin. Agreement between methods doesn't show that they're right.", "quantities": [{"quantity": "the polar phase's static permittivity normal to the film", "methods_and_checks": ["DFT, for one domain at 0 K, from structures that the learned potential PET-MAD proposed. Each functional has its own relaxations. Against measurements, the static permittivity of stress-free cells in r²SCAN+rVV10 had errors of −31 to +145% (8 values) in HfO2 and its alloys and −11 to +27% (6 values) in ZrO2 and its alloys."], "members": [{"member": "Hf0.5Zr0.5O2", "r²SCAN+rVV10": 22.5, "r²SCAN": 23.2, "PBEsol": 23.8, "LDA": 22.5}, {"member": "HfO2", "r²SCAN+rVV10": 20.7, "r²SCAN": 21.4, "PBEsol": 22.1, "LDA": 21.0}, {"member": "ZrO2", "r²SCAN+rVV10": 24.9, "r²SCAN": 25.7, "PBEsol": 26.2, "LDA": 24.8}], "agreement": {"margin": 0.2, "all methods": {"on_each_member's_sign": {"agree": 3, "disagree": 0}, "on_each_pair's_order": {"agree": 3, "disagree": 0}}, "r²SCAN against r²SCAN+rVV10": {"on_each_member's_sign": {"agree": 3, "disagree": 0}, "on_each_pair's_order": {"agree": 3, "disagree": 0}, "mean_difference": 0.733, "mean_absolute_difference_as_percent_of_the_mean_size": 3.2, "mean_absolute_difference_in_changes_between_members_as_percent_of_their_mean_size": 2.4}, "PBEsol against r²SCAN+rVV10": {"on_each_member's_sign": {"agree": 3, "disagree": 0}, "on_each_pair's_order": {"agree": 3, "disagree": 0}, "mean_difference": 1.33, "mean_absolute_difference_as_percent_of_the_mean_size": 5.9, "mean_absolute_difference_in_changes_between_members_as_percent_of_their_mean_size": 2.4}, "LDA against r²SCAN+rVV10": {"on_each_member's_sign": {"agree": 3, "disagree": 0}, "on_each_pair's_order": {"agree": 3, "disagree": 0}, "mean_difference": 0.0667, "mean_absolute_difference_as_percent_of_the_mean_size": 0.6, "mean_absolute_difference_in_changes_between_members_as_percent_of_their_mean_size": 9.5}}}, {"quantity": "the polar phase's e33, in C/m²", "methods_and_checks": ["DFT, for one domain at 0 K, from structures that the learned potential PET-MAD proposed. Each functional has its own relaxations. Signs are for an axis along the polarisation, as counted from the fluorite structure. This quantity wasn't checked against measurements in HfO2 or ZrO2."], "members": [{"member": "Hf0.5Zr0.5O2", "r²SCAN+rVV10": -1.34, "r²SCAN": -1.16, "PBEsol": -1.23, "LDA": -1.42}, {"member": "HfO2", "r²SCAN+rVV10": -1.27, "r²SCAN": -1.14, "PBEsol": -1.19, "LDA": -1.32}, {"member": "ZrO2", "r²SCAN+rVV10": -1.43, "r²SCAN": -1.21, "PBEsol": -1.3, "LDA": -1.53}], "agreement": {"margin": 0.015, "all methods": {"on_each_member's_sign": {"agree": 3, "disagree": 0}, "on_each_pair's_order": {"agree": 3, "disagree": 0}}, "r²SCAN against r²SCAN+rVV10": {"on_each_member's_sign": {"agree": 3, "disagree": 0}, "on_each_pair's_order": {"agree": 3, "disagree": 0}, "mean_difference": 0.177, "mean_absolute_difference_as_percent_of_the_mean_size": 13.1, "mean_absolute_difference_in_changes_between_members_as_percent_of_their_mean_size": 56.2}, "PBEsol against r²SCAN+rVV10": {"on_each_member's_sign": {"agree": 3, "disagree": 0}, "on_each_pair's_order": {"agree": 3, "disagree": 0}, "mean_difference": 0.107, "mean_absolute_difference_as_percent_of_the_mean_size": 7.9, "mean_absolute_difference_in_changes_between_members_as_percent_of_their_mean_size": 31.2}, "LDA against r²SCAN+rVV10": {"on_each_member's_sign": {"agree": 3, "disagree": 0}, "on_each_pair's_order": {"agree": 3, "disagree": 0}, "mean_difference": -0.0767, "mean_absolute_difference_as_percent_of_the_mean_size": 5.7, "mean_absolute_difference_in_changes_between_members_as_percent_of_their_mean_size": 31.3}}}, {"quantity": "the polar phase's d33 with its plane clamped, in pm/V", "methods_and_checks": ["DFT, for one domain at 0 K, from structures that the learned potential PET-MAD proposed. Each functional has its own relaxations. Signs are for an axis along the polarisation, as counted from the fluorite structure. This quantity wasn't checked against measurements in HfO2 or ZrO2."], "members": [{"member": "Hf0.5Zr0.5O2", "r²SCAN+rVV10": -1.93, "r²SCAN": -2.02, "PBEsol": -1.75, "LDA": -1.47}, {"member": "HfO2", "r²SCAN+rVV10": -1.72, "r²SCAN": -1.86, "PBEsol": -1.62, "LDA": -1.32}, {"member": "ZrO2", "r²SCAN+rVV10": -1.78, "r²SCAN": -1.84, "PBEsol": -1.55, "LDA": -1.16}], "agreement": {"margin": 0.05, "all methods": {"on_each_member's_sign": {"agree": 3, "disagree": 0}, "on_each_pair's_order": {"agree": 2, "disagree": 1}}, "r²SCAN against r²SCAN+rVV10": {"on_each_member's_sign": {"agree": 3, "disagree": 0}, "on_each_pair's_order": {"agree": 2, "disagree": 0, "too_close_to_tell": 1}, "mean_difference": -0.0967, "mean_absolute_difference_as_percent_of_the_mean_size": 5.3, "mean_absolute_difference_in_changes_between_members_as_percent_of_their_mean_size": 38.1}, "PBEsol against r²SCAN+rVV10": {"on_each_member's_sign": {"agree": 3, "disagree": 0}, "on_each_pair's_order": {"agree": 2, "disagree": 1}, "mean_difference": 0.17, "mean_absolute_difference_as_percent_of_the_mean_size": 9.4, "mean_absolute_difference_in_changes_between_members_as_percent_of_their_mean_size": 61.9}, "LDA against r²SCAN+rVV10": {"on_each_member's_sign": {"agree": 3, "disagree": 0}, "on_each_pair's_order": {"agree": 2, "disagree": 1}, "mean_difference": 0.493, "mean_absolute_difference_as_percent_of_the_mean_size": 27.3, "mean_absolute_difference_in_changes_between_members_as_percent_of_their_mean_size": 104.8}}}, {"quantity": "the tetragonal phase's static permittivity normal to the film, with its fourfold axis at about 55° to the film's normal", "methods_and_checks": ["DFT, for one domain at 0 K, from structures that the learned potential PET-MAD proposed. Each functional has its own relaxations. Against measurements, the static permittivity of stress-free cells in r²SCAN+rVV10 had errors of −31 to +145% (8 values) in HfO2 and its alloys and −11 to +27% (6 values) in ZrO2 and its alloys."], "members": [{"member": "Hf0.5Zr0.5O2", "r²SCAN+rVV10": 45.3, "r²SCAN": 42.8, "PBEsol": 43.3, "LDA": 37.4}, {"member": "HfO2", "note": "In every method the tetragonal cell has distorted with the cell's own period, and only 50 to 53% of the Hf and Zr that could have eight bonds keep them. That can halve its permittivity.", "r²SCAN+rVV10": 29.1, "r²SCAN": 31.2, "PBEsol": 31.1, "LDA": 28.9}, {"member": "ZrO2", "r²SCAN+rVV10": 39.6, "r²SCAN": 43.4, "PBEsol": 41.3, "LDA": 34.5}], "agreement": {"margin": 0.4, "all methods": {"on_each_member's_sign": {"agree": 3, "disagree": 0}, "on_each_pair's_order": {"agree": 2, "disagree": 1}}, "r²SCAN against r²SCAN+rVV10": {"on_each_member's_sign": {"agree": 3, "disagree": 0}, "on_each_pair's_order": {"agree": 2, "disagree": 1}, "mean_difference": 1.13, "mean_absolute_difference_as_percent_of_the_mean_size": 7.4, "mean_absolute_difference_in_changes_between_members_as_percent_of_their_mean_size": 38.9}, "PBEsol against r²SCAN+rVV10": {"on_each_member's_sign": {"agree": 3, "disagree": 0}, "on_each_pair's_order": {"agree": 3, "disagree": 0}, "mean_difference": 0.567, "mean_absolute_difference_as_percent_of_the_mean_size": 5.0, "mean_absolute_difference_in_changes_between_members_as_percent_of_their_mean_size": 24.7}, "LDA against r²SCAN+rVV10": {"on_each_member's_sign": {"agree": 3, "disagree": 0}, "on_each_pair's_order": {"agree": 3, "disagree": 0}, "mean_difference": -4.4, "mean_absolute_difference_as_percent_of_the_mean_size": 11.6, "mean_absolute_difference_in_changes_between_members_as_percent_of_their_mean_size": 47.5}}}, {"quantity": "the monoclinic phase's static permittivity normal to the film, with its long axis (when stress-free) at about 55° to the film's normal, its twofold axis at about 55° to the film's normal and the normal within its acute angle", "methods_and_checks": ["DFT, for one domain at 0 K, from structures that the learned potential PET-MAD proposed. Each functional has its own relaxations. Against measurements, the static permittivity of stress-free cells in r²SCAN+rVV10 had errors of −31 to +145% (8 values) in HfO2 and its alloys and −11 to +27% (6 values) in ZrO2 and its alloys."], "members": [{"member": "Hf0.5Zr0.5O2", "note": "In every method the monoclinic cell lies 34 to 41% of the way from the pure phase to the tetragonal phase, so its permittivity can be far from an undistorted one's.", "r²SCAN+rVV10": 24.0, "r²SCAN": 23.3, "PBEsol": 23.6}, {"member": "HfO2", "note": "In every method the monoclinic cell lies 29 to 34% of the way from the pure phase to the tetragonal phase, so its permittivity can be far from an undistorted one's.", "r²SCAN+rVV10": 21.5, "r²SCAN": 21.9, "PBEsol": 22.0, "LDA": 21.2}], "agreement": {"margin": 0.2, "all methods": {"on_each_member's_sign": {"agree": 2, "disagree": 0}, "on_each_pair's_order": {"agree": 1, "disagree": 0}}, "r²SCAN against r²SCAN+rVV10": {"on_each_member's_sign": {"agree": 2, "disagree": 0}, "on_each_pair's_order": {"agree": 1, "disagree": 0}, "mean_difference": -0.15, "mean_absolute_difference_as_percent_of_the_mean_size": 2.4, "mean_absolute_difference_in_changes_between_members_as_percent_of_their_mean_size": 44.0}, "PBEsol against r²SCAN+rVV10": {"on_each_member's_sign": {"agree": 2, "disagree": 0}, "on_each_pair's_order": {"agree": 1, "disagree": 0}, "mean_difference": 0.05, "mean_absolute_difference_as_percent_of_the_mean_size": 2.0, "mean_absolute_difference_in_changes_between_members_as_percent_of_their_mean_size": 36.0}}}]}